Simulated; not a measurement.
{"formula": "CuV2S4", "space_group": "Fd-3m", "property": "relaxed structure and formation energy", "method": {"name": "r²SCAN", "program": "dft", "known_error": "On magnetic metals in our tests, it missed measured formation enthalpies by 0.08 eV per atom and volumes by 2% on average. Its competing phases and elements may have used any of our builds. Put on one zero, their energies agreed within 0.13 meV per atom in nine of ten, but about one magnetic run in fifty ended in another state."}, "notes": ["A learned potential took the relaxation's first steps, and DFT finished it. No distortion of lower symmetry was looked for, except any that an order of spins or orbitals brings, so the crystal may be unstable against one.", "The hull is built from a list of measured and predicted phases of these elements, in the same method. Most of those were relaxed by a learned potential and then loosely by DFT, which in a few left the potential's cell as it was.", "In our tests the cohesive energies of 22 transition metals missed by 0.4 eV per atom on average, and a compound carries its elements' errors in proportion.", "The states at the Fermi level are averaged over about 0.1 eV.", "The formation energy is relative to fcc Cu, bcc V and orthorhombic S₈.", "A real form can lie above another if it is made at high pressure or temperature. DFT can also misrank two forms, as r²SCAN puts rutile above anatase, and hcp Co above bcc.", "Without a U, r²SCAN can turn an insulating sulfide or selenide with moments into a metal, as r²SCAN did GaV₄S₈ in our tests, though most such metals had no gap in HSE06 either.", "r²SCAN can give a metal moments that are too large, or that the real one lacks, and can choose the wrong order."], "caution": "Some of these results are doubtful; see the notes after them.", "structure": {"origin_choice": 2, "cell": {"a": 9.857}, "sites": [["Cu", "8a", 0.125, 0.125, 0.125], ["V", "16d", 0.5, 0.5, 0.5], ["S", "32e", 0.2557, 0.2557, 0.2557]], "relaxed_in": "r²SCAN", "before_relaxation": {"source": "a calculated one from the Materials Project", "space_group": "Fd-3m", "origin_choice": 2, "cell": {"a": 9.872}, "sites": [["Cu", "8a", 0.125, 0.125, 0.125], ["V", "16d", 0.5, 0.5, 0.5], ["S", "32e", 0.2561, 0.2561, 0.2561]]}}, "values": {"formation_energy_eV_per_atom": -0.996, "energy_above_hull_meV_per_atom": 20, "cohesive_energy_eV_per_atom": 4.58, "band_gap_eV": 0.0, "states_at_fermi_level_per_eV_per_atom": 0.53, "unenhanced_sommerfeld_coefficient_mJ_per_K2_per_mol_of_atoms": 1.25, "density_g_per_cm3": 4.07, "volume_Å3_per_atom": 17.1, "magnetic_order": "ferromagnetic", "kind_of_order_is_decided_in_this_method": true, "net_moment_μB_per_formula_unit": 3.0, "dimensions_of_bonding": 3, "is_polar": false, "nearest_neighbours_Å": {"Cu–S": 2.23, "V–S": 2.41}, "neighbours": {"Cu": "4 S at 2.23 Å [CuS₄ tetrahedron]", "V": "6 S at 2.41 Å [VS₆ octahedron]", "S": "1 Cu at 2.23 Å and 3 V at 2.41 Å"}, "shortest_distances_of_other_pairs_Å": {"V–V": 3.49}, "lowest_mixture_of_other_formulas": [{"formula": "V5S8", "space_group": "C2/m", "share_of_atoms": 0.619, "formation_energy_eV_per_atom": -1.2, "structure_is_from": "the Materials Project"}, {"formula": "Cu3VS4", "space_group": "P-43m", "share_of_atoms": 0.381, "formation_energy_eV_per_atom": -0.718, "structure_is_from": "the Materials Project"}], "energy_above_that_mixture_meV_per_atom": 20}, "measured": ["Measured: band gap 0 eV (spinel, a metal, no gap).", "Measured: density 4.12 g/cm³ (spinel, X-ray density)."], "notes_on_the_results": {"notes": ["Through its 4 S, Cu shares corners with 12 V. Through its 6 S, V shares edges with 6 V, and corners with 6 Cu.", "Another structure of this formula, one from the Materials Project in space group F-43m, lies 7 meV per atom below the crystal. That structure has a formation energy of −1.003 eV per atom and 17.0 Å³ per atom, and is listed with 14 atoms in its primitive cell. On its own mesh of k-points, that structure's gap is 0.1 eV in r²SCAN (a full calculation may find another magnetic order, and a gap that differs by about 1 eV).", "The relaxed crystal is itself among the listed phases, one from the Materials Project, and the Materials Project or the COD lists a sample in its space group.", "The V ions lie on a symmetry axis and, by a rough count from the net moment, may have their d level partly filled, and no run started from a Jahn–Teller distortion that alternates from ion to ion. So r²SCAN could have missed a gap that needs such a distortion, or an order of the orbitals or charges."]}, "run_times": {"relaxation_and_ground_state": ["r²SCAN single point, 4 runs (14 atoms): from 6 s (6×6×6 k-mesh, light settings) to 18 s (7×7×7 k-mesh, spin-polarised) on 4 vCPUs (AMD EPYC), summing to 40 s.", "r²SCAN single point, 5 runs (spin-polarised): from 10 s (14 atoms, 6×6×6 k-mesh, light settings) to 30 s (28 atoms, 108 k-points, light settings) on 16 vCPUs (AMD EPYC), summing to 1.8 min.", "r²SCAN relaxation, 2 runs (14 atoms, 6×6×6 k-mesh, spin-polarised, 5 steps): 16 to 21 s each on 16 vCPUs (AMD EPYC).", "r²SCAN single point with band energies (14 atoms, 7×7×7 k-mesh, bands at 45 k-points, spin-polarised): 19 s on 16 vCPUs (AMD EPYC).", "r²SCAN single point with band energies (14 atoms, 7×7×7 k-mesh, bands at 2 k-points, spin-polarised): 15 s on 4 vCPUs (AMD EPYC).", "Together these used 48 vCPU-minutes."]}}